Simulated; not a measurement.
{"formula": "TlAgFe2I8", "space_group": "C2/m", "property": "magnetic ordering temperature, exchange couplings and magnons", "method": {"name": "r²SCAN+U+rVV10 (U = 2.5 eV on Fe) fit to collinear orders' energies, with a classical Monte Carlo", "program": "The DFT code and UppASD 6.0.2", "known_error": "On oxides and fluorides with a U it was mostly too low, and came within a quarter of the measured ordering temperature for 7 of 9 in our first test but only 1 of 11 in a second, where it gave 0.1 to 2 times the measured one, and it was far too high for a ferromagnetic iodide."}, "notes": ["These values belong to the calculated collinear order, which may well not be the real one, and another order would have others.", "The couplings are from the energies of collinear orders, with the relaxed crystal held. 14 runs were made, in cells of up to 24 atoms. The k-meshes have 10 to 24 points. The order's distortion, which is averaged out of the structure, is left out of these runs too. It lowers the calculated order, so the model can understate that order's stability and its ordering temperature.", "The model leaves out anisotropy, which can hold a collinear order against a small gain.", "The Curie–Weiss temperature is much rougher than an ordering temperature, and can have the wrong sign where couplings compete.", "A coupling's neighbours are the number of such pairs that an atom of its first site has, on average.", "With the same couplings, quantum spins S would have mean-field and Curie–Weiss temperatures (S + 1)/S times as large as these classical ones.", "With a U the couplings and magnons may still be too strong. Classical spins order too low, which can hide that in the temperature.", "The values leave out spin–orbit coupling.", "The remaining notes are on the crystal's structure and ground state.", "In our tests on five chlorides and bromides, the gap in r²SCAN with a U was up to 1.5 eV too narrow.", "With spin–orbit coupling a gap in r²SCAN+U+rVV10 is usually too narrow, so it needn't be nearer the real one than the gap without.", "r²SCAN+U+rVV10 can choose the wrong magnetic order, or give one to a crystal that really has none."], "caution": "Some of these results are doubtful; see the notes after them.", "values": {"neel_temperature_K": null, "mean_field_temperature_K": null, "curie_weiss_temperature_K": -113, "model_keeps_the_order": false, "magnon_bandwidth_meV": null, "mean_spins_with_what_they_induce_μB": {"Fe": 5.0}, "chief_couplings": [{"pair": "Fe–Fe", "distance_Å": 5.43, "neighbours": 1, "spins": "opposed", "J_meV": -3.86}, {"pair": "Fe–Fe", "distance_Å": 5.84, "neighbours": 1, "spins": "parallel", "J_meV": -3.32}, {"pair": "Fe–Fe", "distance_Å": 6.65, "neighbours": 2, "spins": "half opposed", "J_meV": -3.03}, {"pair": "Fe–Fe", "distance_Å": 7.15, "neighbours": 4, "spins": "half opposed", "J_meV": -2.11}, {"pair": "Fe–Fe", "distance_Å": 8.3, "neighbours": 2, "spins": "opposed", "J_meV": -3.73}]}, "structure": {"cell": {"a": 11.652, "b": 8.295, "c": 9.882, "beta": 95.23}, "sites": [["Tl", "2a", 0, 0, 0], ["Ag", "2c", 0, 0, 0.5], ["Fe", "4i", 0.3831, 0, 0.7256], ["I", "4i", 0.2522, 0, 0.505], ["I", "4i", 0.2939, 0, 0.9512], ["I", "8j", 0.0176, 0.2522, 0.7222]], "relaxed_in": "r²SCAN+U+rVV10 (U = 2.5 eV on Fe)", "starting_structure": "a calculated one from the Alexandria database"}, "ground_state": {"method": "r²SCAN+U+rVV10", "program": "dft", "energy_above_hull_meV_per_atom": 82, "magnetic_order": "antiferromagnetic"}, "notes_on_the_results": {"notes": ["They are fitted to E = −Σ J e·e over pairs of unit vectors, so a positive J favours parallel spins. There are 6 couplings, out to 8.3 Å, which take in those of longer bonds. Of the couplings, 1 is too small to tell from none, and taken as none. The fit misses the energies by 1.1 meV per spin, where those energies span 20 meV per spin. So large a misfit could hide weak couplings that matter, so the results are rough.", "All of one atom's couplings add up to: Fe +7.99 meV. In such a sum each counts as positive where it favours this order. In the model, parallel spins lie 19 meV per spin above this order, with the structure held.", "Cooled in UppASD, the model ends in a spiral or canted state, 3.3 meV per spin below this order. That gain is 45.5% of the cooled state's energy. In that state the Fe–Fe pairs at 5.84 Å that are parallel in this order have a mean cosine of −1.00, and the Fe–Fe pairs at 7.15 Å that are parallel in this order have a mean cosine of +0.87.", "In a classical Monte Carlo (UppASD) the cooled state orders at 22 K, against 57 K in mean field. Since that state isn't the collinear order that was calculated, neither of its temperatures is given as a value. In one direction the order has next to no stiffness, so the Monte Carlo's figure depends much on the shape of the sample that was simulated, and isn't given as a value.", "The remaining notes are on the crystal's structure and ground state.", "In its magnetic order, a distortion shifts atoms by up to 0.02 Å, which is averaged out in the structure that is given.", "The ground state's band edges weren't searched for again with spin–orbit coupling, so its gap with that may be too wide."]}, "run_times": {"this_property": ["r²SCAN+U+rVV10 single point, 12 runs (24 atoms, spin-polarised): from 9 s to 51 s (both of those: 12 k-points) on 16 vCPUs, summing to 5.3 min.", "r²SCAN+U+rVV10 single point, 2 runs (12 atoms, 24 k-points, spin-polarised): 25 to 40 s each on 4 vCPUs (Intel Xeon).", "UppASD, classical Heisenberg Monte Carlo temperature scan with the model's ground state (4 spins and 20 couplings per cell, supercells of some thousands of spins): 49 s on 16 vCPUs (Intel Xeon).", "Together these used 1.7 vCPU-hours."]}}